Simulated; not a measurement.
{"fragment": "NH3", "formula": "H3N", "covered_by": "Me-amd*, 4 in the cell, or 2.5 a nm²", "abbreviations": {"Me-amd": "N,N'-dimethylacetamidinate, C4H9N2"}, "face": "Rh(111)", "about": "Part of a network of reactions for the thermal atomic layer deposition of Rh on itself. The slab was cut from the crystal at rev-vdW-DF2's lattice (a = 3.811 Å), and is 6.6 Å thick, with its lowest 50% of atoms held. In rev-vdW-DF2's tests of this slab with Cl, CO and an adatom, a finer k-mesh than the energies' moved an energy of adsorption by up to 0.01 eV (0.6%), a wider cell (where the site was the same) by 0.04 eV (2.1%), and more held layers by 0.06 eV (3.0%), where the percentages are of those energies' mean size. The clean slab has no moment in rev-vdW-DF2, but r²SCAN+rVV10 has a magnetic state that is 3 meV an atom lower, which isn't used.", "method": "Plane-wave PAW DFT in our DFT code. rev-vdW-DF2 made the structures and vibrations, from starts that learned potentials proposed, and r²SCAN+rVV10, optB88-vdW and RPBE are single points on those structures. optB88-vdW is close kin to rev-vdW-DF2, so their agreement shows little. RPBE has no dispersion, so it binds large fragments too weakly, to the slab and to each other. A star marks what is adsorbed. Energies are electronic, with no zero-point energy unless they say so. PET-MAD ran with D3 dispersion. The slab is Rh100, with its lowest 50 atoms held, in a cell of 1.57 nm² by 25 Å, with a dipole correction. Its k-mesh is 2×2 shifted for structures and 3×3 for energies, which are extrapolated from a Gaussian smearing of 0.2 eV. Each energy had a search for lower electronic states. rev-vdW-DF2's also tested for a magnet, and the other methods have spin only where it found one. In a bond or a structure the slab's atoms are marked (s) and the layer's (l), and z is from the slab's highest atom under the layer alone. Atoms count as bonded within 1.22 times the sum of their covalent radii plus 0.1 Å, and hollows of different stacking aren't told apart. Wavenumbers are with the slab held still, so by the reduced mass the stretch of a bond to one of its atoms is too low, by up to about half where that atom is much the lighter. The layer is held still too, so the stretch of a heavy atom's bond to one of its light atoms can be several times too low. The layer's copies are spectators, and whatever the equation names is added to them. Every structure has that same count, which stay whole on the slab but are arranged anew, and its energy is taken against the layer alone, as its own search arranged it, which needn't be the lowest way. What is added can squeeze the spectators into the rest of a small cell, which can cost more than on a wide face at this coverage. Only a metal atom that is added, bare or in a complex, may bond to spectators, and not if one of its ligands is their like. Any other bond to one counts as another species, and so as another step. Whether such a layer would form, or last at a process's temperature, isn't tested here.", "the_layer_alone_in_rev-vdW-DF2": {"copies_by_their_bonds": {"N to 1 Rh (×2)": 4}}, "known_errors": ["Against 9 binding energies of H, O and small molecules on Ru, Rh and Ir, derived from measurements, the mean absolute error was 0.33 eV (29% of the mean size) in rev-vdW-DF2, 0.49 (43%) in r²SCAN+rVV10, 0.33 (29%) in optB88-vdW and 0.29 (25%) in RPBE. In rev-vdW-DF2, all of them were too strong. RPBE's error is mostly that of NH₃ and two alkanes, which it binds too weakly or not at all. In rev-vdW-DF2, 7 differences between them of over 0.2 eV (0.61 on average) were 25% off, and 100% had the right sign. So rev-vdW-DF2 missed our pass mark (0.2 eV and 25%, with differences under 50% off and 85% right in sign). Trends between faces are barely tested. No measured case had a halogen, a precursor or a large ligand, or was on Mo or a compound.", "That check is of clean faces. Among spectators only two values were checked, water's binding among O on Ru and CO's barrier to burning among O on Rh (with 0.44 of a layer, against the measured 0.5), and the mean absolute error was 0.18 eV (20% of the mean size) in rev-vdW-DF2, 0.33 (37%) in r²SCAN+rVV10, 0.18 (21%) in optB88-vdW and 0.27 (30%) in RPBE. These are too few for a pass.", "A lower arrangement may exist. A fragment that is no step's reactant has seldom had such a start.", "Of 161 random states and tops on covered faces, a search twice as long from another seed found one lower by over 0.1 eV for 29 (18%), by 1.12 eV at most, and only a higher one for 25. It found one for 1 of the 2 that had none.", "In 14 random cases with no spin in the narrower cells, VASP's r²SCAN+rVV10 gave the saddles' heights over their two ends within 0.008 eV of this program's on average (1.0% of their mean size), and 0.04 eV at worst."], "search": "The learned potential PET-MAD relaxed 69 starts, and then 32 changes to the lowest. Another learned potential relaxed the lowest again. DFT relaxed 3 of the proposed structures.", "reaction": "NH3(g) → NH3*", "its_energy_eV": {"covered": {"rev-vdW-DF2": -0.84, "r²SCAN+rVV10": -0.98, "optB88-vdW": -0.87, "RPBE": -0.05, "range": "0.93 eV, 136% of their mean size (0.14 eV without RPBE)", "signs": "agree"}, "clean": {"rev-vdW-DF2": -1.14, "r²SCAN+rVV10": -1.26, "optB88-vdW": -1.13, "RPBE": -0.59}}, "rise_from_the_clean_face_eV": {"rev-vdW-DF2": 0.3, "r²SCAN+rVV10": 0.28, "optB88-vdW": 0.26, "RPBE": 0.54, "range": "0.28 eV, 81% of their mean size (0.04 eV without RPBE)", "signs": "agree"}, "in_rev-vdW-DF2": {"bonded": "N to 1 Rh", "bonded_on_the_clean_face": "N to 1 Rh", "bonds_to_the_slab_Å": {"N1–Rh(s)": [2.14]}, "own_bonds_Å": {"N1–H2": 1.02, "N1–H3": 1.02, "N1–H4": 1.03}, "bader_charge_e": 0.15, "bader_charges_e": {"N1": -1.0, "H2": 0.37, "H3": 0.37, "H4": 0.4}, "work_function_eV": {"the_layer_alone": 3.09, "with_it": 2.93}, "wavenumbers_cm-1": "119 176 218 350 614 645 1060 1546 1562 3256 3392 3439", "to_the_nearest_spectators_Å": ["H4–N(l) 2.14", "H2–H(l) 3.08", "H3–H(l) 3.25"], "structure_Å": "N1 0.00 0.00 2.08; H2 -0.43 -0.85 2.47; H3 -0.56 0.82 2.32; H4 0.97 0.10 2.41; Rh(s) 0.14 -0.18 -0.05; N(l) 2.99 -0.49 2.06; H(l) -2.27 -3.21 3.18; H(l) -3.68 0.41 3.18"}, "notes": ["Some of the clean face's values are from a cell of another width."], "run_times": ["a search for a fragment's layers with the learned potential PET-MAD (220 atoms): 6,507 s on 16 vCPUs (AMD EPYC).", "anneals by molecular dynamics, and relaxations with a learned potential, and not DFT (160 atoms): 91 s on one shared H100.", "relaxations with a learned potential, and not DFT, 2 runs (160 to 164 atoms): 2 s each on one shared H100.", "rev-vdW-DF2 relaxation of a slab in our DFT code, 7 runs (160 to 164 atoms): 303 to 665 s each on 16 vCPUs (AMD EPYC, Intel Xeon).", "rev-vdW-DF2 single point on a slab in our DFT code, with a search for lower electronic states, 3 runs (160 to 164 atoms): 145 to 1,406 s each on 16 vCPUs (AMD EPYC, Intel Xeon).", "a search for a fragment's poses with the learned potential PET-MAD (104 atoms): 98 s on 16 vCPUs (AMD EPYC).", "a search for a fragment's poses among spectators with the learned potential PET-MAD (164 atoms): 1,272 s on 16 vCPUs (Intel Xeon).", "r²SCAN+rVV10 single point on a slab in our DFT code, with a search for lower electronic states, 2 runs (160 to 164 atoms): 408 to 426 s each on 16 vCPUs (AMD EPYC).", "optB88-vdW single point on a slab in our DFT code, with a search for lower electronic states, 2 runs (160 to 164 atoms): 121 to 123 s each on 16 vCPUs (AMD EPYC).", "RPBE single point on a slab in our DFT code, with a search for lower electronic states, 2 runs (160 to 164 atoms): 175 to 202 s each on 16 vCPUs (AMD EPYC, Intel Xeon).", "rev-vdW-DF2 force constants of an adsorbate by finite differences in our DFT code (164 atoms): 3,968 s on 16 vCPUs (Intel Xeon)."]}